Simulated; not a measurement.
{"formula": "BiSeI", "space_group": "P2_1/m", "property": "refractive index and optical absorption", "method": {"name": "r²SCAN with spin–orbit coupling, by independent particles, with the shift that would give HSE06's gap without the coupling, and without excitons, local fields or phonons", "program": "dft", "known_error": "In our tests it missed 15 measured gaps of compounds of Tl, Pb or Bi by 0.4 eV on average, mostly too low, and eight refractive indices were 4% too high."}, "notes": ["Each transition is smeared by 0.1 eV, which limits how well an onset is placed.", "Local fields would lower the index and the absorption most for light polarised perpendicular to its layers. In our tests on four layered semiconductors, that index less the one within the layers was 0.2 to 0.6 too high, so a large birefringence may be half the real one, and a small one many times too small or of the wrong sign.", "The remaining notes are on the crystal's structure and ground state.", "Without spin–orbit coupling, the gap in r²SCAN+rVV10 of a compound of Pb, Bi or Po can be far wider than the real one, as it is in PbTe and Bi₂Te₃.", "With spin–orbit coupling a gap in r²SCAN+rVV10 is usually too narrow, so it needn't be nearer the real one than the gap without."], "structure": {"cell": {"a": 7.513, "b": 4.218, "c": 6.795, "beta": 92.44}, "sites": [["Bi", "2e", 0.2214, 0.25, 0.0178], ["Se", "2e", 0.9223, 0.25, 0.7554], ["I", "2e", 0.6031, 0.25, 0.2804]], "relaxed_in": "r²SCAN+rVV10", "starting_structure": "a calculated one from the Open Quantum Materials Database"}, "values": {"refractive_index_at_long_wavelengths": 3.24, "electronic_permittivity": 10.5, "refractive_index_at_589_nm": 3.61, "refractive_index_at_589_nm_by_polarisation": {"along b": 3.68, "at 22° from a": 3.62, "at 25° from c": 3.61}, "birefringence_at_long_wavelengths": 0.382, "birefringence_at_589_nm": 0.065, "abbe_number": null, "onset_of_direct_absorption_at_1_per_μm_eV": 1.27, "onset_above_band_gap_eV": 0.18, "onset_of_direct_absorption_at_10_per_μm_eV": 1.65, "direct_absorption_at_589_nm_per_μm": 20, "efficiency_of_an_ideal_solar_cell_0.5_μm_thick_by_direct_absorption_percent": 27.1}, "ground_state": {"method": "r²SCAN+rVV10", "program": "dft", "energy_above_hull_meV_per_atom": 8, "magnetic_order": "none"}, "notes_on_the_results": {"notes": ["Every transition is moved up by 0.29 eV, which without the coupling would make the least direct gap 2.09 eV, as in HSE06. The coupling narrows r²SCAN's least direct gap by 0.88 eV, to 0.93 eV, which the shift makes 1.22 eV. It narrows r²SCAN's band gap by 0.79 eV, and the same change turns the 1.89 eV in HSE06 into 1.09 eV.", "Some polarisation reaches 1 per μm at 1.23 eV, and at 1.49 eV all of them do, a spread of 0.26 eV. The first polarisation lies along b and the last nearly perpendicular to the ab plane, 90° apart.", "Up to 8 eV, the mean ε₂, smoothed by 0.1 eV, has peaks of 13 at 3.4 eV and 12 at 4.8 eV.", "Light of 589 nm lies above the direct gap, so the index there is the real part of a complex one, which we haven't tested and which can change fast with the wavelength. The mean index doesn't rise from 656 nm to 486, where it is 3.78 and 3.56, so it has no Abbe number.", "Sunlight (AM1.5G) offers 44.4 mA/cm² above the band gap of 1.09 eV, of which a film 500 nm thick on a mirror, with no reflection at its front, absorbs 37.0 by direct transitions. With only the radiative loss of a perfect absorber with that gap, a film's efficiency would be 27.1%.", "Without the coupling, by the same functional and shift, absorption would reach 1 per μm at 2.25 eV, which is 0.36 eV above its band gap of 1.89 eV; the spread between polarisations would be 0.25 eV; at 589 nm the absorption would be 0.21 per μm and the index 3.52; a film's efficiency would be 15.2%.", "The remaining notes are on the crystal's structure and ground state.", "The crystal lies 8 meV per atom above another structure of this formula, a measured one (COD 2010577) in space group Pnma."]}, "run_times": {"this_property": ["r²SCAN single point, 2 runs (6 atoms): 9 s (48 k-points) and 18 s (180 k-points) on 4 vCPUs (Intel Xeon).", "r²SCAN single point with band energies, 3 runs (6 atoms, 48 k-points): from 12 s (bands at 19 k-points) to 25 s (bands at 115 k-points) on 4 vCPUs (Intel Xeon), summing to 52 s.", "HSE06 single point with band energies (6 atoms, 48 k-points, bands at 4 k-points): 30 s on 16 vCPUs (Intel Xeon).", "r²SCAN+SOC single point with band energies (6 atoms, 48 k-points, with a search for the band edges over many further k-points): 10 s on 16 vCPUs (Intel Xeon).", "r²SCAN+SOC single point with independent-particle optics (6 atoms, 216 k-points, 1,728-point k-mesh for the optics, 172 bands): 5.8 min on 16 vCPUs (Intel Xeon).", "r²SCAN single point with independent-particle optics (6 atoms, 216 k-points, 1,728-point k-mesh for the optics, 86 bands): 36 s on 16 vCPUs (Intel Xeon).", "r²SCAN single point with independent-particle optics (6 atoms, 80 k-points, 20-point k-mesh for the optics, 86 bands, k·p interpolation between the k-points): 90 s on 4 vCPUs (Intel Xeon).", "Together these used 2.1 vCPU-hours."]}}